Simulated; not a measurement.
{"formula": "Li2CdMoF8", "space_group": "C2/m", "property": "effective masses", "method": {"name": "r²SCAN+U without spin–orbit coupling or phonons, as the bare bands' conductivity masses, averaged over each edge's carriers at 300 K", "program": "The DFT code and BoltzTraP2 26.3.1"}, "notes": ["A carrier's mass is the harmonic mean over directions.", "The distance to the next band is the least at one k-point, among the states within 0.1 eV of the edge.", "A density-of-states mass is that of one band with both spins which would hold as many carriers.", "The moments are held in their order, which a real crystal may have lost at 300 K. Another order, even of nearly the same energy, can halve or double a heavy mass.", "Values are capped at 50 mₑ. A heavier mass is only rough, and the interpolation's noise can make it far too light.", "These masses can depend strongly on the U, and with the same U two codes differed by a quarter in one of our tests. Real carriers in such a crystal may hop as small polarons, which are left out.", "Coordinates of k are in the reciprocal axes of the conventional cell.", "The remaining notes are on the crystal's structure and ground state.", "The gap in r²SCAN+U may be too narrow, but a U on Mo or W can also open a gap in a crystal that is really a metal.", "r²SCAN+U can choose the wrong magnetic order, or give one to a crystal that really has none.", "With a U, an order of the d orbitals can distort a crystal far more than it really does."], "caution": "Some of these results are doubtful; see the notes after them.", "values": {"electron_mass_mₑ": 35, "electron_masses_by_direction_mₑ": {"at 3° from the normal to the bc plane": 24, "along b": 25, "at 3° from c": "over 50"}, "electron_density_of_states_mass_mₑ": 14, "effective_density_of_conduction_states_at_300_K_per_cm3": 1.3e+21, "conduction_bottom_at": "zone-boundary point k = (0, 1, 0.5)", "distance_to_the_next_conduction_band_of_its_spin_eV": 2.39, "distance_to_the_conduction_bottom_of_the_other_spin_eV": 1.09, "hole_mass_mₑ": 12, "hole_masses_by_direction_mₑ": {"along b": 6.2, "along a": 12, "along c": "over 50"}, "hole_density_of_states_mass_mₑ": 7.2, "effective_density_of_valence_states_at_300_K_per_cm3": 4.9e+20, "valence_top_at": "Γ", "distance_to_the_next_valence_band_of_its_spin_eV": 0.45, "distance_to_the_valence_top_of_the_other_spin_eV": 1.56}, "structure": {"cell": {"a": 6.423, "b": 6.754, "c": 6.833, "beta": 90.73}, "sites": [["Li", "4i", 0.4962, 0, 0.2121], ["Cd", "2a", 0, 0, 0], ["Mo", "2c", 0, 0, 0.5], ["F", "4g", 0, 0.3124, 0], ["F", "4h", 0, 0.2842, 0.5], ["F", "4i", 0.2043, 0, 0.7162], ["F", "4i", 0.2053, 0, 0.2766]], "relaxed_in": "r²SCAN+U (U = 2.7 eV on Mo)", "starting_structure": "a calculated one from the Alexandria database"}, "ground_state": {"method": "r²SCAN+U", "program": "dft", "energy_above_hull_meV_per_atom": 57, "magnetic_order": "ferromagnetic", "kind_of_order_is_decided_in_this_method": false}, "notes_on_the_results": {"notes": ["Electrons, whose edge lies at the zone-boundary point k = (0, 1, 0.5): 24.5 mₑ at 3° from the normal to the bc plane, 24.6 along b and 200 at 3° from c, with a harmonic mean of 34.8. Their density-of-states mass, that of one band with both spins which would hold as many carriers as all their valleys do, is 13.6 mₑ. At the edge's own wavevector, the next band of its spin lies 3.12 eV higher. Among the states within 0.1 eV of the edge, that vertical distance falls to about 2.39 eV. The other spin's edge lies about 1.09 eV higher.", "Holes, whose edge lies at Γ: 6.17 mₑ along b, 12.0 along a and 450 along c, with a harmonic mean of 12.1. Their density-of-states mass, that of one band with both spins which would hold as many carriers as all their valleys do, is 7.22 mₑ. At the edge's own wavevector, the next band of its spin lies 0.70 eV lower. Among the states within 0.1 eV of the edge, that vertical distance falls to about 0.45 eV. The other spin's edge lies about 1.56 eV lower.", "The remaining notes are on the crystal's structure and ground state.", "The crystal's structure is within 0.1 Å of space group Cmmm.", "The crystal's relaxation began in space group Cmmm with 12 atoms in the primitive cell, and didn't keep that symmetry.", "The magnetic order is undecided, since the lowest states are too close to rank with confidence.", "The gap depends on the order: in r²SCAN+U and on the same k-points, another state, with opposed spins and no net moment, has a gap that is 0.13 eV wider."], "on_the_method": {"known_error": "We have no test on magnets or on bands as narrow as its electrons' and holes', whose masses depend strongly on the functional and the U, and whose real carriers often hop as small polarons."}}, "run_times": {"this_property": ["r²SCAN+U single point with band energies, 4 runs (12 atoms, 256 k-points, spin-polarised): from 21 s (bands at 54 k-points) to 32 s (bands at 320 k-points) on 16 vCPUs (Intel Xeon), summing to 1.7 min.", "BoltzTraP2, band interpolation and Boltzmann transport (12 atoms, 2 bands, 121 irreducible k-points): 3 s on 4 vCPUs (Intel Xeon).", "Together these used 27 vCPU-minutes."]}}